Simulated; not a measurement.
{"formula": "SrMgCu2H6", "space_group": "C2/c", "property": "electric field gradients and quadrupole couplings", "method": {"name": "r²SCAN", "program": "dft", "known_error": "In our tests on 74 crystals, 83 quadrupole couplings of various elements lay typically 10% from the measured ones, and within 25% four times in five, though small ones can be far off."}, "notes": ["The gradients are for atoms at rest. Vzz is the tensor's principal value of largest size. A coupling is the size of eQVzz/h, for the isotope's tabulated quadrupole moment Q (Stone, IAEA, INDC(NDS)-0833, 2021). A site's number counts its element's sites in the structure's order.", "Our tests had no ²H.", "The remaining notes are on the crystal's structure and ground state.", "The gap in r²SCAN is typically 20 to 30% too narrow, by our tests."], "values": {"sites": {"Sr": {"Vzz_1e21_V_per_m2": 3.6, "asymmetry": 0.25, "isotope": "87Sr", "quadrupole_coupling_size_MHz": 26.5, "highest_NQR_line_MHz": 4.4}, "Mg": {"Vzz_1e21_V_per_m2": -1.55, "asymmetry": 0.39, "isotope": "25Mg", "quadrupole_coupling_size_MHz": 7.44, "highest_NQR_line_MHz": 2.17}, "Cu": {"Vzz_1e21_V_per_m2": 2.64, "asymmetry": 0.69, "Vzz_axis": "towards a neighbouring H", "isotope": "63Cu", "quadrupole_coupling_size_MHz": 14.1, "highest_NQR_line_MHz": 7.57}, "H1": {"Vzz_1e21_V_per_m2": 0.55, "asymmetry": 0.29, "isotope": "2H", "quadrupole_coupling_size_MHz": 0.038, "highest_NQR_line_MHz": 0.031}, "H2": {"Vzz_1e21_V_per_m2": 0.76, "asymmetry": 0.21, "isotope": "2H", "quadrupole_coupling_size_MHz": 0.053, "highest_NQR_line_MHz": 0.042}, "H3": {"Vzz_1e21_V_per_m2": 0.73, "asymmetry": 0.03, "isotope": "2H", "quadrupole_coupling_size_MHz": 0.051, "highest_NQR_line_MHz": 0.038}}}, "structure": {"cell": {"a": 8.697, "b": 9.398, "c": 5.415, "beta": 105.44}, "sites": [["Sr", "4e", 0, 0.1735, 0.25], ["Mg", "4e", 0, 0.5941, 0.25], ["Cu", "8f", 0.2279, 0.0915, 0.8077], ["H", "8f", 0.0813, 0.4053, 0.1161], ["H", "8f", 0.1521, 0.2456, 0.6993], ["H", "8f", 0.1649, 0.0117, 0.038]], "relaxed_in": "r²SCAN", "starting_structure": "a calculated one from the Alexandria database"}, "ground_state": {"method": "r²SCAN", "program": "dft", "energy_above_hull_meV_per_atom": 45, "magnetic_order": "none"}, "notes_on_the_results": {"notes": ["By Löwdin's projections, Cu's d orbitals hold 9.79 electrons, and dxy + dx²−y² − (dxz + dyz)/2 − dz² is −0.03, with z along the axis of Vzz. These counts move charge from anions to cations, so they compare only between sites with like neighbours, and to about 0.03 electron. A positive imbalance makes Vzz more positive, but uneven p orbitals, which aren't counted, often outweigh it."]}, "run_times": {"this_property": ["r²SCAN single point with electric field gradients (20 atoms, 200 k-points): 6 s on 16 vCPUs (Intel Xeon).", "r²SCAN single point (20 atoms, 200 k-points): 14 s on 16 vCPUs (Intel Xeon).", "Together these used 5.3 vCPU-minutes."]}}